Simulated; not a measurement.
{"formula": "MgNiB4", "space_group": "Cmmm", "property": "electric field gradients and quadrupole couplings", "method": {"name": "r²SCAN", "program": "our DFT code", "known_error": "In our tests on 74 crystals, 83 quadrupole couplings of various elements lay typically 10% from the measured ones, and within 25% four times in five, though small ones can be far off."}, "notes": ["The gradients are for atoms at rest. Vzz is the tensor's principal value of largest size. A coupling is the size of eQVzz/h, for the isotope's tabulated quadrupole moment Q (Stone, IAEA, INDC(NDS)-0833, 2021). A site's number counts its element's sites in the structure's order.", "The gradient at Ni is less sure than the known error says. In our repeats of gradients over 0.3 × 10²¹ V/m² that passed our other checks, our DFT code's and VASP's sizes differed by over a quarter at 17 of 48 sites of Ni and 12 of 44 of Ir, against 4% of all others."], "caution": "Some of these results are doubtful; see the notes after them.", "structure": {"cell": {"a": 7.144, "b": 9.081, "c": 3.189}, "sites": [["Mg", "4i", 0, 0.1968, 0], ["Ni", "4g", 0.3208, 0, 0], ["B", "4h", 0.1237, 0, 0.5], ["B", "4j", 0, 0.4054, 0.5], ["B", "8q", 0.2237, 0.3429, 0.5]], "relaxed_in": "r²SCAN", "starting_structure": "a calculated one from the Alexandria database"}, "values": {"sites": {"Mg": {"Vzz_1e21_V_per_m2": -0.07, "asymmetry": 0.53, "isotope": "25Mg", "quadrupole_coupling_size_MHz": 0.322, "highest_NQR_line_MHz": 0.092}, "Ni": {"Vzz_1e21_V_per_m2": 4.8, "asymmetry": 0.34, "isotope": "61Ni", "quadrupole_coupling_size_MHz": 18.8, "highest_NQR_line_MHz": 9.58}, "B1": {"Vzz_1e21_V_per_m2": 1.26, "asymmetry": 0.26, "Vzz_axis": "along c", "isotope": "11B", "quadrupole_coupling_size_MHz": 1.24, "highest_NQR_line_MHz": 0.627}, "B2": {"Vzz_1e21_V_per_m2": 1.6, "asymmetry": 0.22, "Vzz_axis": "along c", "isotope": "11B", "quadrupole_coupling_size_MHz": 1.57, "highest_NQR_line_MHz": 0.793}, "B3": {"Vzz_1e21_V_per_m2": 1.61, "asymmetry": 0.37, "Vzz_axis": "along c", "isotope": "11B", "quadrupole_coupling_size_MHz": 1.58, "highest_NQR_line_MHz": 0.81}}}, "ground_state": {"method": "r²SCAN", "program": "our DFT code", "energy_above_hull_meV_per_atom": 69, "magnetic_order": "none"}, "notes_on_the_results": {"notes": ["By Löwdin's projections, B1's p orbital along the axis of Vzz holds 0.90 electrons, and the two across it 0.96 each on average; B2's p orbital along the axis of Vzz holds 0.88 electrons, and the two across it 0.95 each on average; B3's p orbital along the axis of Vzz holds 0.87 electrons, and the two across it 0.97 each on average. These counts move charge from anions to cations, so they compare only between sites with like neighbours, and to about 0.03 electron. In our tests an imbalance of under 0.2 electron followed the gradient poorly.", "At Mg and Ni, a coarser mesh of k-points may change the gradient by up to a quarter, or by 0.04 × 10²¹ V/m² where it is small."]}, "run_times": {"this_property": ["Our DFT code, r²SCAN single point with electric field gradients (12 atoms, 1,782 k-points): 10 s on 16 vCPUs (AMD EPYC).", "Our DFT code, r²SCAN single point with electric field gradients (12 atoms, 882 k-points): 24 s on 4 vCPUs (Intel Xeon).", "Our DFT code, r²SCAN single point (12 atoms, 882 k-points): 40 s on 4 vCPUs (Intel Xeon).", "Together these used 6.9 vCPU-minutes."]}}